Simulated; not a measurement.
{"formula": "CoGaTeO6", "space_group": "P4_2nm", "property": "phonon spectrum", "method": {"name": "harmonic phonons by finite displacements in r²SCAN+U", "program": "The DFT code for the forces and phonopy 4.13 for the interpolation, with our own scripts for the force constants and sums", "known_error": "In our tests of r²SCAN on insulators without moments, the highest optical frequency at Γ, without any longitudinal shift, was typically 1.3% from the measured one (91 crystals) and the entropy at 298 K 1.2% (62), with nine in ten within about 6 and 4%, but one soft polar mode was 30% too low."}, "notes": ["The force constants are from frozen waves at 6 distinct wavevectors, on a superlattice that is at least 8 Å across.", "The LO–TO splitting is from Born charges and ε∞ found by perturbation theory with r²SCAN+U.", "On a superlattice under 10 Å across the displacements may be off by 5% or more, since it has few of the long waves on which they rest.", "The sums over the modes are given whether or not the crystal survives to each temperature, and leave out anharmonicity and thermal expansion.", "An instability between the calculated wavevectors could be missed, as could a weak one to a uniform strain.", "The Debye temperature is that of a Debye spectrum with the same mean frequency, and can lie far from the usual one, which rests on the sound waves.", "The dispersion's lines are in the reciprocal axes of the conventional cell, and run from Γ up to the wave that doubles the primitive cell. A point with * is interpolated, which is least sure for the lowest branches, and can make a real mode imaginary. At ζ = 0 the longitudinal modes have their shift for that direction. On a superlattice under 10 Å across, a low mode with * can be off by half or more, as one was in our test of HfVGe.", "The values leave out spin–orbit coupling.", "The remaining notes are on the crystal's structure and ground state.", "In a compound of low-spin Fe, Co or Ni without moments, the gap in r²SCAN+U can be too wide as well as too narrow."], "structure": {"cell": {"a": 4.493, "c": 8.894}, "sites": [["Co", "2a", 0, 0, 0], ["Ga", "2a", 0, 0, 0.3315], ["Te", "2a", 0, 0, 0.6656], ["O", "4c", 0.1907, 0.1907, 0.8341], ["O", "4c", 0.1948, 0.1948, 0.1637], ["O", "4c", 0.1977, 0.1977, 0.5017]], "relaxed_in": "r²SCAN+U (U = 2.3 eV on Co)", "starting_structure": "a guess, made by putting other elements into another crystal's structure, and relaxing or resizing it with learned potentials"}, "values": {"has_imaginary_modes": false, "highest_frequency_cm-1": 804, "optical_frequencies_at_gamma_cm-1": [129, 129, 130, 184, 184, 207, 225, 225, 230, 273, 273, 275, 283, 290, 290, 316, 319, 319, 328, 340, 340, 355, 366, 366, 377, 390, 413, 504, 504, 549, 557, 557, 575, 585, 585, 611, 619, 621, 621, 634, 634, 656, 679, 681, 681, 705, 715, 768, 775, 781, 802], "frequencies_at_zone_boundary_cm-1": {"Z": [80, 80, 85, 85, 159, 159, 173, 173, 193, 193, 219, 219, 266, 266, 281, 281, 293, 293, 314, 314, 322, 322, 334, 334, 371, 371, 381, 381, 405, 405, 499, 499, 564, 564, 582, 582, 593, 593, 619, 619, 633, 633, 636, 636, 681, 681, 694, 694, 713, 713, 772, 772, 795, 795], "M": [125, 125, 133, 133, 160, 160, 204, 204, 213, 213, 239, 239, 273, 273, 282, 282, 285, 285, 304, 304, 311, 311, 318, 318, 363, 363, 380, 380, 406, 406, 513, 513, 560, 560, 569, 569, 589, 589, 593, 593, 594, 594, 629, 629, 633, 633, 683, 683, 765, 765, 777, 777, 793, 793], "A": [127, 127, 135, 135, 178, 178, 196, 210, 236, 236, 248, 248, 250, 260, 268, 276, 276, 279, 284, 287, 298, 308, 313, 313, 372, 372, 383, 390, 417, 417, 507, 507, 554, 565, 576, 576, 584, 585, 589, 589, 595, 601, 627, 627, 636, 636, 683, 683, 757, 774, 777, 780, 791, 793], "X": [143, 143, 169, 169, 182, 182, 193, 193, 198, 198, 210, 210, 246, 246, 268, 268, 276, 276, 322, 322, 327, 327, 333, 333, 362, 362, 375, 375, 407, 407, 531, 531, 547, 547, 558, 558, 576, 576, 599, 599, 606, 606, 663, 663, 683, 683, 702, 702, 754, 754, 765, 765, 797, 797], "R": [151, 151, 174, 174, 180, 180, 187, 187, 200, 200, 226, 226, 248, 248, 269, 269, 280, 280, 300, 300, 314, 314, 325, 325, 365, 365, 388, 388, 406, 406, 525, 525, 551, 551, 569, 569, 576, 576, 597, 597, 607, 607, 662, 662, 683, 683, 698, 698, 756, 756, 777, 777, 784, 784]}, "dispersion_cm-1": {"(ζ, 0, 0)": {"ζ = 0": [0, 0, 0, 129, 129, 130, 184, 184, 207, 225, 230, 234, 273, 275, 283, 286, 290, 290, 316, 319, 328, 329, 340, 340, 355, 366, 377, 390, 403, 413, 504, 514, 549, 557, 558, 575, 585, 594, 611, 619, 621, 628, 634, 643, 656, 679, 681, 705, 715, 768, 775, 781, 787, 802], "ζ = 1/4*": [82, 102, 122, 141, 147, 168, 182, 193, 195, 214, 219, 227, 258, 267, 272, 280, 285, 299, 310, 321, 326, 332, 339, 346, 348, 355, 378, 385, 405, 409, 518, 526, 548, 554, 557, 566, 582, 586, 597, 608, 610, 617, 648, 661, 667, 678, 699, 706, 728, 760, 771, 778, 791, 801], "ζ = 1/2": [143, 143, 169, 169, 182, 182, 193, 193, 198, 198, 210, 210, 246, 246, 268, 268, 276, 276, 322, 322, 327, 327, 333, 333, 362, 362, 375, 375, 407, 407, 531, 531, 547, 547, 558, 558, 576, 576, 599, 599, 606, 606, 663, 663, 683, 683, 702, 702, 754, 754, 765, 765, 797, 797]}, "(ζ, ζ, 0)": {"ζ = 0": [0, 0, 0, 129, 129, 130, 184, 184, 207, 225, 230, 234, 273, 275, 283, 286, 290, 290, 316, 319, 328, 329, 340, 340, 355, 366, 377, 390, 403, 413, 504, 514, 549, 557, 558, 575, 585, 594, 611, 619, 621, 628, 634, 643, 656, 679, 681, 705, 715, 768, 775, 781, 787, 802], "ζ = 1/4*": [84, 110, 132, 165, 173, 187, 195, 196, 196, 201, 220, 234, 235, 261, 272, 286, 289, 296, 307, 312, 316, 334, 337, 342, 348, 356, 379, 387, 401, 408, 513, 531, 549, 554, 562, 564, 578, 588, 590, 602, 613, 624, 630, 634, 665, 681, 689, 704, 742, 754, 773, 783, 791, 803], "ζ = 1/2": [125, 125, 133, 133, 160, 160, 204, 204, 213, 213, 239, 239, 273, 273, 282, 282, 285, 285, 304, 304, 311, 311, 318, 318, 363, 363, 380, 380, 406, 406, 513, 513, 560, 560, 569, 569, 589, 589, 593, 593, 594, 594, 629, 629, 633, 633, 683, 683, 765, 765, 777, 777, 793, 793]}, "(0, 0, ζ)": {"ζ = 0": [0, 0, 0, 129, 129, 130, 184, 184, 207, 225, 225, 230, 273, 273, 275, 283, 290, 290, 319, 319, 320, 328, 340, 340, 355, 366, 366, 384, 390, 413, 504, 504, 557, 557, 575, 585, 585, 610, 618, 621, 621, 634, 634, 656, 679, 681, 681, 700, 714, 715, 768, 779, 783, 802], "ζ = 1/4*": [42, 42, 82, 115, 115, 143, 189, 189, 208, 210, 221, 221, 251, 278, 278, 290, 290, 294, 302, 317, 317, 337, 337, 344, 355, 369, 369, 387, 396, 411, 502, 502, 560, 560, 581, 584, 584, 605, 620, 620, 623, 635, 635, 647, 681, 681, 686, 698, 713, 714, 769, 776, 788, 800], "ζ = 1/2": [80, 80, 85, 85, 159, 159, 173, 173, 193, 193, 219, 219, 266, 266, 281, 281, 293, 293, 314, 314, 322, 322, 334, 334, 371, 371, 381, 381, 405, 405, 499, 499, 564, 564, 582, 582, 593, 593, 619, 619, 633, 633, 636, 636, 681, 681, 694, 694, 713, 713, 772, 772, 795, 795]}}, "density_of_states": {"bin_width_cm-1": 50, "percent_of_modes": [0, 1, 5, 9, 9, 10, 11, 7, 3, 0, 4, 13, 8, 7, 2, 10, 0]}, "mean_frequency_cm-1": 435, "mean_frequency_by_element_cm-1": {"Co": 340, "Ga": 241, "Te": 262, "O": 512}, "debye_temperature_of_the_mean_frequency_K": 834, "widest_gap_cm-1": 82, "branch_groups": [{"branches": 30, "range_cm-1": [0, 417], "kinetic_energy_percent": {"O": 46, "Ga": 19, "Te": 18, "Co": 17}}, {"branches": 2, "range_cm-1": [499, 534], "kinetic_energy_percent": {"O": 93}}, {"branches": 22, "range_cm-1": [544, 804], "kinetic_energy_percent": {"O": 93}}], "zero_point_energy_meV_per_atom": 80.9, "vibrational_free_energy_meV_per_atom": {"50 K": 81, "100 K": 80, "200 K": 75, "298 K": 63, "600 K": -6, "1000 K": -152}, "vibrational_entropy_J_per_K_mol_atoms": {"50 K": 0.4, "100 K": 2.4, "200 K": 8.5, "298 K": 14.5, "600 K": 28.6, "1000 K": 40.6}, "isochoric_heat_capacity_J_per_K_mol_atoms": {"50 K": 1.2, "100 K": 5.3, "200 K": 12.7, "298 K": 17.3, "600 K": 22.4, "1000 K": 24.0}, "isochoric_specific_heat_at_298_K_J_per_g_K": 0.441, "mean_on_site_force_constant_N_per_m": {"Co": 466, "Ga": 286, "Te": 703, "O": 282}, "rms_displacement_along_one_axis_at_298_K_Å": {"Co": 0.047, "Ga": 0.056, "Te": 0.045, "O": 0.067}, "rms_displacement_along_one_axis_at_0_K_Å": {"Co": 0.032, "Ga": 0.034, "Te": 0.026, "O": 0.051}, "rms_displacement_by_axis_at_298_K_Å": {"Co": {"c": 0.044, "perpendicular to c": 0.049}, "Ga": {"c": 0.049, "perpendicular to c": 0.06}, "Te": {"c": 0.041, "perpendicular to c": 0.046}, "O": {"c": 0.057, "perpendicular to c": 0.071}}}, "ground_state": {"method": "r²SCAN+U", "program": "dft", "energy_above_hull_meV_per_atom": 1, "magnetic_order": "none"}, "notes_on_the_results": {"notes": ["The optical frequencies at Γ are without the shift of the longitudinal modes, which takes none above the highest.", "The zone's boundary is listed only where a wave doubles the cell. The softest mode there has 41% of its kinetic energy on Te, 24% on Ga, 22% on O and 13% on Co, and moves the atoms mostly perpendicular to c."]}, "run_times": {"this_property": ["r²SCAN+U single point (18 atoms, 128 k-points): 22 s on 4 vCPUs (AMD EPYC).", "r²SCAN+U single point, 73 runs: from 7 s (18 atoms, 128 k-points) to 34 s (36 atoms, 64 k-points) on 16 vCPUs (AMD EPYC), summing to 27 min.", "r²SCAN+U DFPT permittivity and Born charges with their ground state (18 atoms, 72 k-points, further k-points of its own for the field's response): 36 s on 16 vCPUs (AMD EPYC).", "phonopy, phonon spectrum and thermal properties from given force constants (18 atoms): 5 s on 4 vCPUs (Intel Xeon).", "phonopy, phonon density of states from given force constants (18 atoms): 2 s on 4 vCPUs (Intel Xeon).", "phonopy, phonon dispersion from given force constants (18 atoms): 1 s on 4 vCPUs (Intel Xeon).", "Together these used 7.4 vCPU-hours."]}}